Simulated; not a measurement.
{"formula": "Cs4SrMg3F12", "space_group": "R-3m", "property": "band gap", "method": {"name": "HSE06, without phonons or spin–orbit coupling, but for the values that name the coupling", "program": "dft"}, "values": {"band_gap_eV": 8.96, "gap_type": "direct", "valence_top_at": "Γ", "conduction_bottom_at": "Γ", "least_direct_gap_eV": 8.96, "band_gap_with_spin_orbit_eV": 8.97}, "structure": {"cell": {"a": 6.321, "c": 30.443}, "sites": [["Cs", "6c", 0, 0, 0.1323], ["Cs", "6c", 0, 0, 0.2821], ["Sr", "3a", 0, 0, 0], ["Mg", "3b", 0, 0, 0.5], ["Mg", "6c", 0, 0, 0.4111], ["F", "18h", 0.1373, 0.8627, 0.4575], ["F", "18h", 0.1527, 0.8473, 0.6221]], "relaxed_in": "r²SCAN", "starting_structure": "a guess, made by putting other elements into another crystal's structure, and relaxing or resizing it with learned potentials"}, "ground_state": {"method": "r²SCAN", "program": "dft", "energy_above_hull_meV_per_atom": 0, "band_gap_eV": 7.72, "magnetic_order": "none"}, "notes_on_the_results": {"notes": ["The gap with spin–orbit coupling is HSE06's, plus the 0.01 eV that the coupling adds to the gap in r²SCAN on this structure."], "on_the_method": {"known_error": "In our tests on 19 halides to which it gave over 6 eV, HSE06 was 2 eV narrower than the measured gap on average."}}, "run_times": {"this_property": ["HSE06 single point with band energies (20 atoms, 25 k-points, bands at 3 k-points): 29 s on 16 vCPUs (Intel Xeon).", "r²SCAN+SOC single point with band energies (20 atoms, 32 k-points, with a search for the band edges over many further k-points): 20 s on 16 vCPUs (Intel Xeon).", "Together these used 13 vCPU-minutes.", "Of these, the runs added for a study of the band edges with spin–orbit coupling (methods run: r²SCAN+SOC) used 5.3 vCPU-minutes.", "A calculation may also rest on runs that weren't added for it."]}}